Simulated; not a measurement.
{"formula": "Cu2BeSiS4", "space_group": "I-42m", "property": "Seebeck coefficient against doping and temperature", "of": {"carriers": "holes"}, "method": {"name": "Boltzmann equation at a constant relaxation time, on r²SCAN's bands with spin–orbit coupling", "program": "The DFT code and BoltzTraP2 26.3.1"}, "notes": ["BoltzTraP2 interpolated the bands from 347 k-points that symmetry leaves distinct, and misses further points near the edges by about 1 meV.", "Each mass is that of one parabolic band with as many holes and the same conductivity or Seebeck coefficient.", "The values without an axis are for grains of all orientations side by side.", "While one sign of carrier conducts, the coefficient depends on how the relaxation time changes with energy, and not on its length. The second set of values has scattering in proportion to the density of states, which in doped crystals missed measurements by more, nearly always falling short, and sometimes had the wrong sign.", "Doping only moves the Fermi level in the static crystal's bands, which is crude at 10²¹ per cm³. Phonon drag and polarons are left out, and whether the crystal can be so doped or so heated isn't calculated.", "The remaining notes are on the crystal's structure and ground state.", "r²SCAN puts Cu's and Ag's filled d levels too high, so such a compound's gap is typically 0.6 to 1.1 eV too narrow, and can close."], "caution": "Some of these results are doubtful; see the notes after them.", "structure": {"cell": {"a": 5.005, "c": 10.596}, "sites": [["Cu", "4d", 0, 0.5, 0.25], ["Be", "2a", 0, 0, 0], ["Si", "2b", 0, 0, 0.5], ["S", "8i", 0.2493, 0.2493, 0.1158]], "relaxed_in": "r²SCAN", "starting_structure": "a calculated one, made by putting other elements into a structure from the Materials Project or the Crystallography Open Database and relaxing it with the learned potential PET-OMat"}, "values": {"net_doping_per_cm3": [1e+18, 1e+19, 1e+20, 1e+21], "seebeck_coefficient_microvolt_per_K": {"300 K": [558, 362, 181, 68], "600 K": [676, 478, 286, 138], "900 K": [754, 556, 361, 188]}, "seebeck_coefficient_with_scattering_by_density_of_states_microvolt_per_K": {"300 K": [468, 276, 117, 0], "600 K": [583, 385, 196, 39], "900 K": [652, 454, 259, 86]}, "seebeck_coefficient_by_axis_microvolt_per_K": {"a": {"300 K": [562, 366, 184, 76], "600 K": [685, 487, 296, 150], "900 K": [766, 568, 373, 199]}, "c": {"300 K": [554, 358, 176, 56], "600 K": [661, 464, 271, 117], "900 K": [733, 535, 339, 165]}}, "conductivity_over_relaxation_time_1e18_per_ohm_m_s": {"300 K": [0.029, 0.29, 2.8, 21], "600 K": [0.024, 0.24, 2.3, 19], "900 K": [0.019, 0.19, 1.8, 16]}, "conductivity_over_relaxation_time_by_axis_1e18_per_ohm_m_s": {"a": {"300 K": [0.025, 0.25, 2.5, 20], "600 K": [0.022, 0.22, 2.1, 18], "900 K": [0.018, 0.18, 1.8, 16]}, "c": {"300 K": [0.037, 0.37, 3.5, 24], "600 K": [0.028, 0.28, 2.7, 20], "900 K": [0.02, 0.2, 2.0, 16]}}, "undoped_seebeck_coefficient_microvolt_per_K": {"900 K": -382}, "undoped_seebeck_coefficient_with_scattering_by_density_of_states_microvolt_per_K": {"900 K": -480}, "undoped_seebeck_coefficient_by_axis_microvolt_per_K": {"a": {"900 K": -567}, "c": {"900 K": 400}}, "undoped_conductivity_over_relaxation_time_1e18_per_ohm_m_s": {"900 K": 0.00013}, "undoped_conductivity_over_relaxation_time_by_axis_1e18_per_ohm_m_s": {"a": {"900 K": 0.00015}, "c": {"900 K": 7.3e-05}}, "undoped_carriers_of_each_sign_per_cm3": {"900 K": 2400000000000000.0}, "fermi_level_below_the_valence_band_top_eV": {"300 K": [-0.09, -0.03, 0.04, 0.18], "600 K": [-0.26, -0.14, -0.02, 0.15], "900 K": [-0.47, -0.29, -0.11, 0.1]}, "conductivity_mass_in_electron_masses": {"300 K": [0.97, 0.97, 1.0, 1.3], "600 K": [1.2, 1.2, 1.2, 1.5], "900 K": [1.5, 1.5, 1.5, 1.8]}, "seebeck_mass_in_electron_masses": {"300 K": [1.7, 1.7, 1.7, 2.3], "600 K": [2.0, 2.1, 2.1, 2.7], "900 K": [2.5, 2.5, 2.6, 2.9]}, "highest_power_factor_over_relaxation_time_1e10_W_per_m_K2_s": {"300 K": 9.8, "600 K": 35, "900 K": 55}, "doping_at_that_power_factor_per_cm3": {"300 K": 1e+21, "600 K": 1e+21, "900 K": 1e+21}, "seebeck_coefficient_at_that_power_factor_microvolt_per_K": {"300 K": 68, "600 K": 138, "900 K": 188}, "with_a_coefficient_of_at_least_100_microvolt_per_K": {"highest_power_factor_over_relaxation_time_1e10_W_per_m_K2_s": {"300 K": 9.7}, "doping_at_that_power_factor_per_cm3": {"300 K": 2e+20}, "seebeck_coefficient_at_that_power_factor_microvolt_per_K": {"300 K": 132}}, "gap_of_these_bands_eV": 1.84}, "ground_state": {"method": "r²SCAN", "program": "dft", "energy_above_hull_meV_per_atom": 35, "magnetic_order": "none"}, "notes_on_the_results": {"notes": ["The bands have a gap of 1.84 eV, against a gap of 1.85 eV without spin–orbit coupling.", "Within 0.3 eV of their top, the valence bands have maxima at Γ (one valley), at Γ (one valley, 0.03 eV lower) and at the zone-boundary point k = (0.5, 0.5, 0) (2 valleys, 0.21 eV lower). Here k is in the reciprocal axes of the conventional cell. Valleys with a barrier of under 15 meV between them count as one.", "The undoped values hang on the gap, and the coefficient above all on the assumption that electrons and holes have the same relaxation time. At 900 K they hold only for a perfect crystal, since a real one's defects can outnumber so few carriers. At 900 K the coefficient can be tens of μV/K off, since the sums count no state over 18 kT from the Fermi level. At 300 and 600 K the gap is too wide for the sums to give them.", "The highest power factor is sought among the dopings of 10¹⁷ to 10²¹ per cm³ that give the coefficient the carriers' own sign, and leave the Fermi level within 0.5 eV of the gap. At 300, 600 and 900 K it is still rising at one of those limits. At 300 K its coefficient is under 100 μV/K in size, so the carriers' own conduction of heat would leave a poor thermoelectric.", "The remaining notes are on the crystal's structure and ground state.", "The crystal lies 35 meV per atom above another structure of this formula, one from our own calculations in space group I-4."], "on_the_method": {"known_error": "In our only tests with gaps over 1 eV in r²SCAN, on three oxides and TiCoSb, whose gaps reach 2.2 eV, it fell short of all 14 measured coefficients, typically by a third."}}, "run_times": {"this_property": ["r²SCAN+SOC single point with band energies, 3 runs (8 atoms, 75 k-points): from 10 s (bands at 38 k-points) to 26 s (bands at 191 k-points) on 16 vCPUs (AMD EPYC), summing to 61 s.", "BoltzTraP2, band interpolation and Boltzmann transport (8 atoms, 16 bands, 347 irreducible k-points): 12 s on 4 vCPUs (AMD EPYC).", "BoltzTraP2, band interpolation and search for valleys (8 atoms, 16 bands, 347 irreducible k-points): 5 s on 4 vCPUs (AMD EPYC).", "Together these used 17 vCPU-minutes."]}}